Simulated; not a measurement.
{"formula": "Y2CoPt3Ge4", "space_group": "P-4m2", "property": "magnetic moments under pressure", "method": {"name": "r²SCAN, from cells of slightly less and more volume with the shape and atoms relaxed, at 0 K", "program": "dft", "known_error": "In our tests of r²SCAN on three strongly magnetic metals, the net moment's fall with pressure was within 12% of the measured one in two of them, but three times too small in YFe₂, and in 29 crystals whose d ln m/d ln V was 1 or more, another meta-GGA found no magnetic order in half, and typically differed by a factor of two in the rest."}, "notes": ["The values leave out spin–orbit coupling.", "The remaining notes are on the crystal's structure and ground state.", "r²SCAN puts the magnetic metals Cr, Fe and Co too low in energy beside many of their compounds, so one that has been made can seem unstable, most of all where that element is among its competing phases.", "r²SCAN can give a metal moments that are too large, or that the real one lacks, and can choose the wrong order."], "structure": {"cell": {"a": 4.168, "c": 10.313}, "sites": [["Y", "2g", 0, 0.5, 0.2394], ["Co", "1a", 0, 0, 0], ["Pt", "1b", 0.5, 0.5, 0], ["Pt", "2g", 0, 0.5, 0.6352], ["Ge", "1c", 0.5, 0.5, 0.5], ["Ge", "1d", 0, 0, 0.5], ["Ge", "2g", 0, 0.5, 0.8727]], "relaxed_in": "r²SCAN", "starting_structure": "a calculated one from the Alexandria database"}, "values": {"log_moment_slope_with_log_volume": 1.43, "hydrostatic_bulk_modulus_GPa": 138}, "ground_state": {"method": "r²SCAN", "program": "dft", "energy_above_hull_meV_per_atom": 13, "magnetic_order": "antiferromagnetic"}, "notes_on_the_results": {"notes": ["With 2% less and more volume (steps of 0.02 in ln V), and the shape and atoms relaxed, in the same magnetic order, the pressure changes by +2.89 and −2.63 GPa, which is a bulk modulus of 138 GPa. Each 1% of volume changes a by 0.41% and c by 0.18%.", "The integral of the spin density's size, which is 0.20 μB per atom, changes by −2.96% when squeezed and by +2.74% when stretched, so d ln m/d ln V is 1.43."]}, "run_times": {"this_property": ["r²SCAN relaxation in a fixed cell, 5 runs (20 atoms, 294 k-points, spin-polarised): from 68 s (1 step) to 1.9 min (4 steps) on 16 vCPUs (AMD EPYC), summing to 7.5 min."]}}